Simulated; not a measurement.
{"formula": "Rb2CoNp3O12", "space_group": "P1", "property": "Mössbauer parameters", "of": {"nucleus": "237Np"}, "method": {"name": "r²SCAN", "program": "dft", "known_error": "In our tests its isomer shifts missed 6 measured ones by 6 mm/s on average, of a range of 92."}, "notes": ["The parameters are for atoms at rest. They are calculated with harder PAW data than usual. Velocities are for the γ ray of 59.54 keV. They are calculated without the U, on the structure and in the magnetic order that r²SCAN+U gave. The coupling is eQVzz, for the ground level's tabulated quadrupole moment Q of +3886 mb (Stone, IAEA, INDC(NDS)-0833, 2021). A site's number counts its element's sites in the structure's order.", "The isomer shift is against NpAl₂, from the density at the nucleus by a straight line that is fitted to the measured shifts of 6 sites. So few sites, of which only one is in a metal, make the known error itself unsure. The one of Np(VI) was missed by 16 mm/s when it was left out of the fit. We haven't compared this nucleus's calculated couplings with measured ones.", "Spin–orbit coupling is left out, which can move the gradients at and beside Np. In our tests it moved some heavy elements' by next to nothing, and Bi's in Bi₂Se₃ by over half.", "The gradients are those of the magnetic state, whose order, uneven filling of the orbitals or slight distortion can give a site a gradient or an asymmetry that the structure's symmetry forbids.", "The remaining notes are on the crystal's structure and ground state.", "The crystal's structure is within 0.1 Å of space group P-1.", "The ground state's moments on neptunium are the spins alone, without the orbital moments that spin–orbit coupling brings. The real moments on neptunium, and their order, may be quite different, or they may vanish.", "In our tests on oxides, the gap in r²SCAN with a U missed measured ones by 0.5 eV on average, and was about as often too wide as too narrow.", "With spin–orbit coupling a gap in r²SCAN+U is usually too narrow, so it needn't be nearer the real one than the gap without.", "r²SCAN+U can choose the wrong magnetic order, or give one to a crystal that really has none.", "With a U, an order of the d orbitals can distort a crystal far more than it really does."], "caution": "The crystal's structure or ground state is in some doubt; see the notes after the results.", "structure": {"cell": {"a": 7.332, "b": 7.422, "c": 7.448, "alpha": 64.2, "beta": 64.32, "gamma": 63.87}, "sites": [["Rb", "1a", 0, 0, 0], ["Rb", "1a", 0.1557, 0.2954, 0.3341], ["Co", "1a", 0.5774, 0.65, 0.664], ["Np", "1a", 0.0774, 0.6505, 0.6638], ["Np", "1a", 0.577, 0.1505, 0.6635], ["Np", "1a", 0.5775, 0.6504, 0.1636], ["O", "1a", 0.2346, 0.7021, 0.36], ["O", "1a", 0.2555, 0.3207, 0.7208], ["O", "1a", 0.2925, 0.7144, 0.7123], ["O", "1a", 0.5009, 0.9495, 0.0065], ["O", "1a", 0.511, 0.5927, 0.9834], ["O", "1a", 0.5222, 0.9697, 0.594], ["O", "1a", 0.6313, 0.3332, 0.7314], ["O", "1a", 0.6437, 0.7083, 0.3439], ["O", "1a", 0.6538, 0.3514, 0.3207], ["O", "1a", 0.8619, 0.5877, 0.6149], ["O", "1a", 0.8981, 0.9799, 0.6065], ["O", "1a", 0.9203, 0.5991, 0.9675]], "relaxed_in": "r²SCAN+U (U = 2.3 eV on Co and 1 eV on Np)", "starting_structure": "a calculated one from the Alexandria database"}, "values": {"sites": {"Np1": {"isomer_shift_mm_per_s": -62, "quadrupole_coupling_mm_per_s": null}, "Np2": {"isomer_shift_mm_per_s": -57, "quadrupole_coupling_mm_per_s": null}, "Np3": {"isomer_shift_mm_per_s": -79, "quadrupole_coupling_mm_per_s": null}}, "mean_isomer_shift_mm_per_s": -66}, "ground_state": {"method": "r²SCAN+U", "program": "dft", "energy_above_hull_meV_per_atom": 73, "magnetic_order": "antiferromagnetic", "kind_of_order_is_decided_in_this_method": false}, "notes_on_the_results": {"notes": ["At Np1 the calculation gives a quadrupole coupling eQVzz of +34.82 mm/s, from Vzz = +17.8 at 22° to its shortest bond (to O) and η = 0.63, with Vzz in 10²¹ V/m².", "At Np2 the calculation gives a quadrupole coupling eQVzz of +104.36 mm/s, from Vzz = +53.3 towards a neighbouring O and η = 0.55, with Vzz in 10²¹ V/m².", "At Np3 the calculation gives a quadrupole coupling eQVzz of +118.61 mm/s, from Vzz = +60.6 towards a neighbouring O and η = 0.85, with Vzz in 10²¹ V/m².", "No quadrupole coupling is given as a value, since the f shell may be partly filled, and this calculation can't be relied on for which of its orbitals are filled.", "No hyperfine field is given, since at Np it usually comes mostly from the 5f electrons' orbital moment, which needs spin–orbit coupling.", "The remaining notes are on the crystal's structure and ground state.", "The crystal's relaxation began in space group R-3m with 18 atoms in the primitive cell, and didn't keep that symmetry.", "Against the structure on which the magnetic orders were first compared, the lowest one's relaxation shifts atoms by up to 0.29 Å.", "The electrons with a U may settle in several states, and this is the lowest that a search found in this cell.", "The ground state's band edges weren't searched for again with spin–orbit coupling, so its gap with that may be too wide."]}, "run_times": {"this_property": ["r²SCAN single point, 2 runs (36 atoms, spin-polarised): 2.2 min (18 k-points) and 9.2 min (75 k-points) on 16 vCPUs (Intel Xeon).", "r²SCAN single point with electric field gradients (36 atoms, 75 k-points, spin-polarised, 800 eV cutoff): 41 min on 16 vCPUs (Intel Xeon).", "Together these used 14 vCPU-hours."]}}